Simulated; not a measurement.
{"formula": "AuInGeSe3", "space_group": "Cmcm", "property": "refractive index and optical absorption", "method": {"name": "r²SCAN by independent particles, moved to HSE06's gap, without excitons, local fields, phonons or spin–orbit coupling", "program": "dft", "known_error": "In our tests on 54 crystals with direct gaps over 1.2 eV, it missed the refractive index measured below the gap by 3% on average, while Abbe numbers were about a quarter too high, and absorption near the edge was often only half the measured."}, "notes": ["If p, d or f levels of Au form a band edge, spin–orbit coupling mixes them, which can brighten a weak or forbidden transition, though not one that parity forbids, and can shrink the spread between polarisations."], "caution": "Some of these results are doubtful; see the notes after them.", "structure": {"cell": {"a": 3.937, "b": 13.901, "c": 10.596}, "sites": [["Au", "4c", 0, 0.3313, 0.25], ["In", "4a", 0, 0, 0], ["Ge", "4c", 0, 0.6867, 0.25], ["Se", "4c", 0, 0.0598, 0.25], ["Se", "8f", 0, 0.3641, 0.0218]], "relaxed_in": "r²SCAN", "starting_structure": "a calculated one from the Open Quantum Materials Database"}, "values": {"refractive_index_at_long_wavelengths": 3.59, "electronic_permittivity": 12.9, "refractive_index_at_589_nm": 5.1, "refractive_index_at_589_nm_by_polarisation": {"along a": 4.62, "along b": 4.69, "along c": 5.92}, "birefringence_at_long_wavelengths": 0.446, "birefringence_at_589_nm": 1.297, "abbe_number": null, "onset_of_direct_absorption_at_1_per_μm_eV": 1.49, "onset_above_band_gap_eV": 0.62, "onset_of_direct_absorption_at_10_per_μm_eV": 2.06, "direct_absorption_at_589_nm_per_μm": 16, "efficiency_of_an_ideal_solar_cell_0.5_μm_thick_by_direct_absorption_percent": 20.2}, "ground_state": {"method": "r²SCAN", "program": "dft", "energy_above_hull_meV_per_atom": 101, "magnetic_order": "none"}, "notes_on_the_results": {"notes": ["Every transition is moved up by 0.28 eV, which makes the least direct gap 0.90 eV, as in HSE06. The band gap in HSE06 is 0.87 eV, and without phonons nothing is absorbed between the two.", "The transition across r²SCAN's least direct gap, at Γ, is weak: its Kane energy 2|p|²/m is 0.65 eV, as a mean over polarisations (0.00 along a, 1.9 along b and 0.00 along c). The first transition at that point whose mean Kane energy is 1 eV or more lies 1.34 eV higher.", "Direct absorption that is under 1 per μm, but can still matter in a thick piece, begins at the least direct gap of 0.90 eV.", "Some polarisation reaches 1 per μm at 0.92 eV, and at 1.74 eV all of them do, a spread of 0.82 eV. By axis, it is first reached at 1.74 eV along a, 0.92 eV along b and 1.70 eV along c. In between, the strongest absorption falls back to 1.2 per μm, at 1.16 eV.", "Up to 8 eV, the mean ε₂, smoothed by 0.1 eV, has peaks of 20 at 3.1 eV and 20 at 3.8 eV.", "Light of 589 nm lies above the direct gap, so the index there is the real part of a complex one, which we haven't tested and which can change fast with the wavelength. The mean index rises by 0.1199 from 656 to 486 nm, for an Abbe number of 34.2, which doesn't count, since the crystal absorbs at or near those wavelengths.", "Sunlight (AM1.5G) offers 52.1 mA/cm² above the band gap of 0.87 eV, of which a film 500 nm thick on a mirror, with no reflection at its front, absorbs 37.9. With only the radiative loss of a perfect absorber with that gap, a film's efficiency would be 20.2%.", "The onsets share the error of HSE06's gap. In our tests on 27 semiconductors to which it gave under 1 eV, HSE06 missed the measured gap by 0.2 eV on average.", "The remaining notes are on the crystal's structure and ground state.", "At its size, the gap in r²SCAN is typically 20 to 40% too narrow, by our tests, and can be under half the real one."]}, "run_times": {"this_property": ["HSE06 single point with band energies (12 atoms, 81 k-points, bands at 8 k-points): 47 s on 16 vCPUs (AMD EPYC).", "r²SCAN single point with independent-particle optics (12 atoms, 120 k-points, 60-point k-mesh for the optics, 148 bands, k·p interpolation between the k-points): 91 s on 4 vCPUs (AMD EPYC).", "r²SCAN single point with independent-particle optics (12 atoms, 120 k-points, 1 k-point for the optics, 19 empty bands): 34 s on 4 vCPUs (AMD EPYC).", "Together these used 21 vCPU-minutes."]}}